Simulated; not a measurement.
{"property": "binding energies and charge levels of a defect pair", "host": "4H-SiC", "formula": "SiC", "space_group": "P6_3mc", "defect": "B on a site of C next to F on a site of C", "symbol": "B_C–F_C", "method": "The defects' values and the gaps are calculated by DFT, and not measured. The main ones are the hybrid HSE06's, with r²SCAN's beside them where those were obtained. The program is the DFT code, a plane-wave PAW code, at 420 eV, with one mean-value k-point in each supercell. In every functional the cell is held at r²SCAN's lattice, and the host's sites and the distances between them are r²SCAN's. At each charge r²SCAN relaxed many starts in the small cell (sites, bonds made or broken, spins and random moves), and the best of those in the main cell. HSE06 then relaxed the best few at the charges that might be stable, with further starts where a carrier might settle on one atom. In the main cell the lowest states' energies add r²SCAN's change from that k-point to a 2×2×2 mesh. Charged cells have Kumagai and Oba's correction (Phys. Rev. B 89, 195205), by our own code, with the static permittivity. Band edges are the perfect crystal's in the same functional, a hybrid's from a coarse mesh plus r²SCAN's change to a fine one, and they aren't shifted to the measured gap. As a check of the size, r²SCAN's lowest structures were relaxed again in the large cell. There is no spin–orbit coupling, dispersion term or vibrational energy. Each run's spin is collinear and fixed. Open shells with no net spin were tried only on dangling bonds in a covalent crystal, or where some moments had turned over by themselves. Holes on separate anions were mostly tried only with parallel spins, so their net spin is undecided.", "known_error": "Against 60 measured levels of pairs, most of them in Si and none a deep one in an oxide, this method's HSE06 missed by 0.09 eV on average and by at most 0.42, so close levels or spins may be in the wrong order, and 14 of the 60 came out metastable or at or beyond a band's edge. Against 18 measured binding energies HSE06 missed by 0.21 eV on average and by at most 0.74, nearly always binding too strongly. Other functionals' values weren't checked against measurements. Levels in wide-gap oxides and nitrides are probably less sure, since they move with the share of exact exchange. The large cell moved about 95% of r²SCAN's levels and bindings by 0.09 eV or less, though it tends to move a layered host's further. Searching 61 defects again, with three times the random moves, found a lower state in HSE06 for 5 of them, by 0.2 to 0.5 eV, and at 7 of 183 stable charges.", "definitions": "The two parts are nearest neighbours of their kinds of site, and an interstitial lies beside its partner or on an atom beside it. A binding energy is the separate parts' energy less the pair's, so it's positive where they attract. At a fixed charge the parts share it in the cheapest way that their counted states allow, which may leave a hole (h⁺) or an electron (e⁻) to the crystal. At a given Fermi level each has its own stable charge, and electrons come and go at that level. A neutral defect is the lowest of its neutral state and its charged ones with their carriers given to the crystal, at the band's edge or self-trapped. Each charge has the lowest sites, shape and spin that were found for it, so a level may join states on unlike sites. Levels are thermodynamic. Stable charges, structures and unlabelled values are HSE06's. A level at or just beyond an edge is of a localised state, and may lie inside the real gap, above all where HSE06's is too narrow. Another functional's values are for the same charges, from its own valence band, and may lie outside its own gap. They're left out where no such state was obtained in it, or its lowest isn't counted. A state isn't counted if a carrier has over 30% of its weight spread on the far half of the atoms, so shallow, hydrogen-like levels are missing, and such a donor or acceptor shows as charged across the gap. Nor is one in which the host breaks down at an extreme charge, by joining its anions with more holes than the parts bring or by further atoms leaving their sites, though most that have a milder charge's shape do count, as do most pairs with v_O at +2. Such states weren't searched in full. A state's energy is its cell's less the perfect cell's, with its electrons exchanged at the valence band's top and no reservoir for its atoms. Its nearest atoms are in Å from its middle. An atom's moment is the spin in its share of the cell, which can be a neighbour's dangling bond's. A small v is a vacancy.", "notes_with_values_in_HSE06_unless_they_name_another_method": [], "band_gap_eV": {"HSE06": 3.14, "r2SCAN": 2.6}, "binding_energies": {"at_fixed_charge": [{"reaction": "B_C(-1) + F_C(+3) → B_C–F_C(+2)", "binding_eV": {"HSE06": 1.59, "r2SCAN": 1.59, "r2SCAN_in_the_large_cell": 1.57}}, {"reaction": "B_C(-1) + F_C(+1) → B_C–F_C(0)", "binding_eV": {"HSE06": 0.9, "r2SCAN": 0.88, "r2SCAN_in_the_large_cell": 0.87}}], "by_fermi_level_in_HSE06": [{"fermi_level": "the valence band's top", "reaction": "B_C(+1) + F_C(+3) + 2 e⁻ → B_C–F_C(+2)", "binding_eV": {"HSE06": 0.9}}, {"fermi_level": "mid-gap", "reaction": "B_C(-1) + F_C(+1) → B_C–F_C(0)", "binding_eV": {"HSE06": 0.9}}, {"fermi_level": "the conduction band's bottom", "reaction": "B_C(-1) + F_C(-1) → B_C–F_C(0) + 2 e⁻", "binding_eV": {"HSE06": 0.5}}], "between_neutral_defects_in_HSE06": {"binding_eV": {"HSE06": 3.17}, "with_their_carriers_in_the_crystal": []}, "further_apart_in_r2SCAN": {"charge": 2, "about": "Some pairings beyond nearest neighbours, on the nearest pair's kinds of site, each relaxed once at its spin, with no search. A negative energy means that it's bound more strongly.", "pairings": [{"sites_apart_Å": 4.35, "energy_above_the_nearest_pair_eV": {"r2SCAN": 0.55}}, {"sites_apart_Å": 4.35, "energy_above_the_nearest_pair_eV": {"r2SCAN": 0.65}}, {"sites_apart_Å": 4.36, "energy_above_the_nearest_pair_eV": {"r2SCAN": 0.53}}, {"sites_apart_Å": 4.36, "energy_above_the_nearest_pair_eV": {"r2SCAN": 0.56}}]}}, "stable_charges_in_HSE06": [2, 0], "charge_transition_levels": [{"transition": "(+2/0)", "above_valence_band_eV": {"HSE06": 1.46, "r2SCAN": 1.06, "r2SCAN_in_the_large_cell": 1.06}, "below_conduction_band_in_HSE06_eV": 1.68}], "levels_of_metastable_charges_between": [{"transition": "(+2/+1)", "above_valence_band_eV": {"HSE06": 1.6, "r2SCAN": 1.15}, "below_conduction_band_in_HSE06_eV": 1.54}, {"transition": "(+1/0)", "above_valence_band_eV": {"HSE06": 1.31, "r2SCAN": 0.98}, "below_conduction_band_in_HSE06_eV": 1.83}], "parts_alone": {"B_C": {"stable_charges_in_HSE06": [1, 0, -1], "charge_transition_levels": [{"transition": "(+1/0)", "above_valence_band_eV": {"HSE06": 0.09, "r2SCAN": -0.1, "r2SCAN_in_the_large_cell": -0.04}, "below_conduction_band_in_HSE06_eV": 3.05}, {"transition": "(0/-1)", "above_valence_band_eV": {"HSE06": 0.6, "r2SCAN": 0.34, "r2SCAN_in_the_large_cell": 0.31}, "below_conduction_band_in_HSE06_eV": 2.54}]}, "F_C": {"stable_charges_in_HSE06": [3, 1, 0, -1], "charge_transition_levels": [{"transition": "(+3/+1)", "above_valence_band_eV": {"HSE06": 1.11, "r2SCAN": 0.71, "r2SCAN_in_the_large_cell": 0.71}, "below_conduction_band_in_HSE06_eV": 2.03}, {"transition": "(+1/0)", "above_valence_band_eV": {"HSE06": 2.86, "r2SCAN": 2.4, "r2SCAN_in_the_large_cell": 2.4}, "below_conduction_band_in_HSE06_eV": 0.28}, {"transition": "(0/-1)", "above_valence_band_eV": {"HSE06": 3.02, "r2SCAN": 2.59, "r2SCAN_in_the_large_cell": 2.54}, "below_conduction_band_in_HSE06_eV": 0.12}], "levels_of_metastable_charges_between": [{"transition": "(+3/+2)", "above_valence_band_eV": {"HSE06": 1.21, "r2SCAN": 0.76, "r2SCAN_in_the_large_cell": 0.75}, "below_conduction_band_in_HSE06_eV": 1.93}, {"transition": "(+2/+1)", "above_valence_band_eV": {"HSE06": 1.01, "r2SCAN": 0.67, "r2SCAN_in_the_large_cell": 0.67}, "below_conduction_band_in_HSE06_eV": 2.13}]}}, "states": [{"method": "HSE06, with r²SCAN's change to the finer mesh in its energy", "charge": 4, "stable_for_fermi_levels_eV": null, "net_spin_μB": 0, "structure": "One B lies on a 4-fold site of C, with 4 Si at 1.88 to 2.10 Å. One F lies on a 4-fold site of C, with 2 Si at 1.84 to 2.16 Å. Those two atoms are 3.07 Å apart.", "energy_eV": {"HSE06": -458.774}, "of_which_Kumagai_Oba_correction_eV": 2.284}, {"method": "HSE06, with r²SCAN's change to the finer mesh in its energy", "charge": 3, "stable_for_fermi_levels_eV": null, "net_spin_μB": 1, "structure": "One B lies on a 4-fold site of C, with 4 Si at 1.86 to 1.99 Å. One F lies on a 4-fold site of C, with 3 Si at 1.82 to 2.32 Å. Those two atoms are 3.32 Å apart. Its largest moments, in μB, are 0.29 on B.", "energy_eV": {"HSE06": -459.74}, "of_which_Kumagai_Oba_correction_eV": 1.372}, {"method": "HSE06, with r²SCAN's change to the finer mesh in its energy", "charge": 2, "stable_for_fermi_levels_eV": [0.0, 1.46], "net_spin_μB": 0, "structure": "One B lies on a 4-fold site of C, with 4 Si at 1.84 to 1.97 Å. One F lies 0.31 Å from a 4-fold site of C, with 3 Si at 1.81 to 2.31 Å. Those two atoms are 3.34 Å apart.", "energy_eV": {"HSE06": -460.326}, "of_which_Kumagai_Oba_correction_eV": 0.615, "nearest_atoms": ["B 0.78 -0.45 1.41", "F -0.78 0.45 -1.41", "Si -0.71 0.41 -3.21", "Si 1.13 -0.65 -0.39", "Si 0.85 1.35 2.06", "Si -0.74 -1.41 2.05", "Si 2.40 -1.38 2.03", "Si -0.71 2.51 -0.37", "Si -2.53 -0.64 -0.37"], "next_state_found": {"method": "HSE06, with r²SCAN's change to the finer mesh in its energy", "higher_by_eV": {"HSE06": 0.03}, "net_spin_μB": 0, "structure": "One B lies on a 4-fold site of C, with 4 Si at 1.84 to 1.98 Å. One F lies 0.30 Å from a 4-fold site of C, with 4 Si at 1.95 to 2.48 Å. Those two atoms are 3.36 Å apart."}}, {"method": "HSE06, with r²SCAN's change to the finer mesh in its energy", "charge": 1, "stable_for_fermi_levels_eV": null, "net_spin_μB": 1, "structure": "One F lies 0.59 Å from a 4-fold site of C, with 2 Si at 1.84 to 1.86 Å. One B lies on a 4-fold site of C, with 4 Si at 1.87 to 1.96 Å. Those two atoms are 3.07 Å apart. Its largest moments, in μB, are 0.33 on Si, 0.14 on Si and 0.12 on F.", "energy_eV": {"HSE06": -458.724}, "of_which_Kumagai_Oba_correction_eV": 0.152}, {"method": "HSE06, with r²SCAN's change to the finer mesh in its energy", "charge": 0, "stable_for_fermi_levels_eV": [1.46, 3.14], "net_spin_μB": 0, "structure": "One F lies 0.89 Å from a 4-fold site of C, with 2 Si at 1.78 Å. One B lies on a 4-fold site of C, with 4 Si at 1.93 to 1.97 Å. Those two atoms are 3.05 Å apart.", "energy_eV": {"HSE06": -457.414}, "of_which_Kumagai_Oba_correction_eV": 0, "nearest_atoms": ["F 0.41 1.44 -0.28", "B -0.41 -1.44 0.28", "Si 0.94 1.12 -1.95", "Si -0.75 2.09 0.90", "Si -2.06 -0.66 0.91", "Si -0.50 -1.56 -1.65", "Si -0.47 -3.31 0.90", "Si 1.23 -0.63 1.01", "Si 2.62 1.79 1.00", "C 1.01 2.91 -2.32", "C -0.55 3.79 0.25", "C -0.57 0.20 -2.36", "C -2.15 1.12 0.25"], "next_state_found": {"method": "HSE06, with r²SCAN's change to the finer mesh in its energy", "higher_by_eV": {"HSE06": 0.08}, "net_spin_μB": 0, "structure": "One B lies on a 4-fold site of C, with 4 Si at 1.89 to 1.94 Å. One F lies 0.88 Å from a 4-fold site of C, with 2 Si at 1.73 to 1.83 Å. Those two atoms are 3.25 Å apart."}}, {"method": "HSE06, with r²SCAN's change to the finer mesh in its energy", "charge": -1, "stable_for_fermi_levels_eV": null, "net_spin_μB": 1, "structure": "One F lies 0.86 Å from a 4-fold site of C, with 1 Si at 1.64 Å. One B lies on a 4-fold site of C, with 4 Si at 1.92 to 1.98 Å. Those two atoms are 3.06 Å apart. Its largest moments, in μB, are 0.35 on Si.", "energy_eV": {"HSE06": -454.163}, "of_which_Kumagai_Oba_correction_eV": 0.166}, {"method": "HSE06, with r²SCAN's change to the finer mesh in its energy", "charge": -2, "stable_for_fermi_levels_eV": null, "net_spin_μB": 0, "structure": "One F lies 0.79 Å from a 4-fold site of C, with 1 Si at 1.65 Å. One B lies on a 4-fold site of C, with 4 Si at 1.89 to 1.94 Å. Those two atoms are 3.04 Å apart. Of the host's other atoms, these have drawn together: Si–Si from 3.08 to 2.52 Å, Si–Si from 3.08 to 2.50 Å and Si–Si from 3.08 to 2.50 Å.", "energy_eV": {"HSE06": -450.808}, "of_which_Kumagai_Oba_correction_eV": 0.571}], "search": {"charges_tried": [-4, -3, -2, -1, 0, 1, 2, 3, 4], "r2SCAN_relaxations_in_the_small_cell": 521, "r2SCAN_relaxations_in_the_main_cell": 66, "HSE06_relaxations": 29}, "host_crystal": {"lattice": "relaxed in r²SCAN", "primitive_cell_Å": ["3.0775 0.0000 0.0000", "-1.5388 2.6652 0.0000", "0.0000 0.0000 10.0765"], "atoms_Å": ["Si 0.0000 0.0000 10.0762", "Si 0.0000 0.0000 5.0380", "Si 0.0000 1.7768 2.5194", "Si 1.5388 0.8884 7.5577", "C 0.0000 0.0000 1.8885", "C 0.0000 0.0000 6.9268", "C 0.0000 1.7768 4.4143", "C 1.5388 0.8884 9.4526"], "static_permittivity_in_r2SCAN_xx_yy_zz": [9.7, 9.7, 10.4], "supercells": {"small": {"atoms": 96, "nearest_image_Å": 10.7}, "main": {"atoms": 160, "nearest_image_Å": 12.3, "matrix": [[0, 4, 0], [2, -1, -1], [-5, -2, 0]], "k_point": [0.188, 0.145, 0.25]}, "large": {"atoms": 320, "nearest_image_Å": 15.9}}}, "run_times": ["search of many r²SCAN relaxations, four at a time, in the small cell, 14 runs (96 atoms): 704 to 1,376 s each on 16 vCPUs (AMD EPYC).", "r²SCAN relaxation, in the main cell, 71 runs: 28 to 150 s each on 8 vCPUs (AMD EPYC, Intel Xeon).", "HSE06 band edges, in the primitive cell (8 atoms): 8 s on 32 vCPUs (AMD EPYC).", "r²SCAN band edges, in the primitive cell, 2 runs (8 atoms): 6 to 10 s each on 32 vCPUs (AMD EPYC).", "HSE06 relaxation, in the main cell, 30 runs: 5 to 12 s each on one H100.", "r²SCAN single point, in the main cell on 2×2×2 k-points, 46 runs: 25 to 87 s each on 16 vCPUs (AMD EPYC).", "r²SCAN single point, in the main cell, 17 runs: 19 to 49 s each on 8 vCPUs (AMD EPYC).", "r²SCAN relaxation, in the large cell: 31 s on 32 vCPUs (AMD EPYC).", "r²SCAN relaxation, in the large cell, 4 runs: 5 to 7 s each on one H100."]}